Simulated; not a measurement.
{"formula": "NaIn2TiI6", "space_group": "P1", "property": "refractive index and optical absorption", "method": {"name": "r²SCAN+U+rVV10 by independent particles, moved to HSE06's gap, without excitons, local fields, phonons or spin–orbit coupling", "program": "dft", "known_error": "We have no test on magnets, and in our tests on 54 other crystals with direct gaps over 1.2 eV, it missed the refractive index measured below the gap by 3% on average."}, "notes": ["In a magnet one shift for all transitions is crude, and those within an ion's own shell, which colour many such crystals, are missing. If p, d or f levels of I form a band edge, spin–orbit coupling mixes them, which can brighten a weak or forbidden transition, though not one that parity forbids.", "HSE06 can hold up moments and open a false gap in a compound that is really a metal, as many with one d electron or a mixed valence are.", "The onsets share the error of HSE06's gap. In our tests on 44 magnetic insulators of 3d metals, HSE06 missed the measured gap, mostly an edge of absorption, by 0.7 eV on average, and was usually too wide.", "Coordinates of k are in the reciprocal axes of the conventional cell.", "The remaining notes are on the crystal's structure and ground state.", "In our tests on five chlorides and bromides, the gap in r²SCAN with a U was up to 1.5 eV too narrow.", "r²SCAN+U+rVV10 can choose the wrong magnetic order, or give one to a crystal that really has none.", "A U can give moments to a compound with one d electron that really has none, as it does the metal SrVO₃, and VO₂, whose ions really pair.", "With a U, an order of the d orbitals can distort a crystal far more than it really does."], "caution": "The crystal's structure or ground state is in some doubt; see the notes after the results.", "structure": {"cell": {"a": 8.056, "b": 8.059, "c": 8.08, "alpha": 61.24, "beta": 61.09, "gamma": 61.32}, "sites": [["Na", "1a", 0, 0, 0], ["In", "1a", 0.2141, 0.2099, 0.2124], ["In", "1a", 0.7242, 0.7211, 0.7271], ["Ti", "1a", 0.5065, 0.5058, 0.5048], ["I", "1a", 0.1847, 0.3535, 0.7366], ["I", "1a", 0.2915, 0.8373, 0.6456], ["I", "1a", 0.3544, 0.7428, 0.1802], ["I", "1a", 0.6481, 0.2887, 0.8384], ["I", "1a", 0.7392, 0.182, 0.3551], ["I", "1a", 0.8385, 0.6461, 0.2892]], "relaxed_in": "r²SCAN+U+rVV10 (U = 1.4 eV on Ti)", "starting_structure": "a calculated one from the Alexandria database"}, "values": {"refractive_index_at_long_wavelengths": 2.31, "electronic_permittivity": 5.32, "refractive_index_at_589_nm": 2.65, "refractive_index_at_589_nm_by_polarisation": {"at 30° from b": 2.5, "at 49° from c": 2.57, "at 55° from a": 2.88}, "birefringence_at_long_wavelengths": 0.12, "birefringence_at_589_nm": 0.38, "abbe_number": null, "onset_of_direct_absorption_at_1_per_μm_eV": 1.96, "onset_above_band_gap_eV": 0.18, "onset_of_direct_absorption_at_10_per_μm_eV": 2.18, "direct_absorption_at_589_nm_per_μm": 9.2, "efficiency_of_an_ideal_solar_cell_0.5_μm_thick_by_direct_absorption_percent": 21.0}, "ground_state": {"method": "r²SCAN+U+rVV10", "program": "dft", "energy_above_hull_meV_per_atom": 65, "magnetic_order": "ferromagnetic", "kind_of_order_is_decided_in_this_method": false}, "notes_on_the_results": {"notes": ["Every transition is moved up by 0.69 eV, which makes the least direct gap 1.90 eV, as in HSE06. The band gap in HSE06 is 1.78 eV, and without phonons nothing is absorbed between the two.", "The transition across r²SCAN+U+rVV10's least direct gap, at the zone-boundary point k = (0, 0, 0.5), is weak: its Kane energy 2|p|²/m is 0.03 eV, as a mean over polarisations. The first transition at that point whose mean Kane energy is 1 eV or more lies 2.26 eV higher.", "The polarisations' onsets lie close together: their spread, from where one reaches 1 per μm to where all do, is 0.06 eV.", "Up to 9 eV, the mean ε₂, smoothed by 0.1 eV, has peaks of 2.1 at 2.2 eV, 2.6 at 3.0 eV and 8.4 at 5.4 eV.", "Light of 589 nm lies above the direct gap, so the index there is the real part of a complex one, which we haven't tested and which can change fast with the wavelength. The mean index doesn't rise from 656 nm to 486, where it is 2.63 and 2.45, so it has no Abbe number.", "Sunlight (AM1.5G) offers 20.1 mA/cm² above the band gap of 1.78 eV, of which a film 500 nm thick on a mirror, with no reflection at its front, absorbs 15.5 by direct transitions. With only the radiative loss of a perfect absorber with that gap, a film's efficiency would be 21.0%.", "The remaining notes are on the crystal's structure and ground state.", "The crystal's structure is within 0.1 Å of space group R3.", "The crystal's relaxation began in space group R3 with 10 atoms in the primitive cell, and didn't keep that symmetry.", "The magnetic order is undecided, since the lowest states are too close to rank with confidence. The spins lie 8.1 Å or more apart and hardly couple, so they would be paramagnetic at all but the lowest temperatures.", "The gap depends on the order: in r²SCAN+U+rVV10 and on the same k-points, another state, with opposed spins and no net moment, has a gap that is 0.15 eV wider."]}, "run_times": {"this_property": ["HSE06 single point with band energies (10 atoms, 3×3×3 k-mesh, bands at 8 k-points, spin-polarised): 3.0 min on 16 vCPUs (Intel Xeon).", "r²SCAN+U+rVV10 single point with independent-particle optics (10 atoms, 144 k-points, 72-point k-mesh for the optics, 145 bands, k·p interpolation between the k-points, spin-polarised): 2.8 min on 16 vCPUs (Intel Xeon).", "r²SCAN+U+rVV10 single point with independent-particle optics (10 atoms, 144 k-points, 1 k-point for the optics, 23 empty bands, spin-polarised): 5.3 min on 16 vCPUs (Intel Xeon).", "Together these used 3.0 vCPU-hours."]}}